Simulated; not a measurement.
{"formula": "Ba2HoCu3O6", "space_group": "P4/mmm", "property": "band gap and magnetic moments under pressure", "method": {"name": "r²SCAN, from cells of slightly less and more volume with the shape and atoms relaxed, at 0 K", "program": "our DFT code", "known_error": "In our tests of r²SCAN on nine mostly stiff crystals without moments, the gap's dE/d ln V was on average 1.0 eV from the measured one and its dE/dP 7 meV per GPa, though a soft crystal's error per GPa can be many times that, and those tests say nothing of a magnet's slopes; none of those tests used our PAW files with 4f in the core."}, "notes": ["With 4f held in the core, the band edges are those of the other electrons, and the real crystal may have a 4f level between them.", "The remaining notes are on the crystal's structure and ground state.", "Ho is calculated as trivalent, with its 4f electrons held in the core, so their moment and levels are left out. Its PAW file is pslibrary's, regenerated with an added f projector that was set by agreement with VASP.", "r²SCAN can choose the wrong magnetic order, or give one to a crystal that really has none."], "caution": "The crystal's structure or ground state is in some doubt; see the notes after the results.", "values": {"gap_slope_with_pressure_meV_per_GPa": 53.1, "gap_slope_with_log_volume_eV": -5.11, "least_direct_gap_slope_with_log_volume_eV": -6.47, "log_moment_slope_with_log_volume": -0.03, "hydrostatic_bulk_modulus_GPa": 96.2}, "structure": {"cell": {"a": 3.838, "c": 11.886}, "sites": [["Ba", "2g", 0, 0, 0.3056], ["Ho", "1a", 0, 0, 0], ["Cu", "1d", 0.5, 0.5, 0.5], ["Cu", "2h", 0.5, 0.5, 0.1334], ["O", "2h", 0.5, 0.5, 0.3488], ["O", "4i", 0, 0.5, 0.1191]], "relaxed_in": "r²SCAN", "starting_structure": "a calculated one from the Materials Project"}, "ground_state": {"method": "r²SCAN", "program": "our DFT code", "energy_above_hull_meV_per_atom": 0, "band_gap_eV": 0.17, "magnetic_order_without_4f_moments": "antiferromagnetic"}, "notes_on_the_results": {"notes": ["With 1% less and more volume (steps of 0.01 in ln V), and the shape and atoms relaxed, in the same magnetic order, the pressure changes by +0.99 and −0.93 GPa, which is a bulk modulus of 96.2 GPa. Each 1% of volume changes a by 0.17% and c by 0.65%.", "The r²SCAN gap changes by +52 meV when squeezed and by −50 meV when stretched, so dE/d ln V is −5.11 eV and dE/dP is 53.1 meV per GPa.", "The least direct gap changes by +65 meV when squeezed and by −64 meV when stretched, so its dE/d ln V is −6.47 eV and its dE/dP is 67.3 meV per GPa.", "The integral of the spin density's size, which is 0.11 μB per atom, changes by −0.03% when squeezed and by −0.08% when stretched, so d ln m/d ln V is −0.03.", "The remaining notes are on the crystal's structure and ground state.", "Without a U, the gap in r²SCAN of a compound with moments on an open d shell can be several times too narrow."]}, "run_times": {"this_property": ["Our DFT code, r²SCAN relaxation in a fixed cell, 5 runs (24 atoms, 100 k-points, spin-polarised): from 26 s (1 step) to 54 s (6 steps) on 16 vCPUs (AMD EPYC), summing to 3.0 min.", "Our DFT code, r²SCAN single point with band energies, 3 runs (24 atoms, 100 k-points, spin-polarised): from 36 s (bands at 59 k-points) to 38 s (bands at 56 k-points) on 16 vCPUs (AMD EPYC), summing to 1.8 min.", "Together these used 77 vCPU-minutes."]}}